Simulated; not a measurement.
{"formula": "Hf3ZrO8", "space_group": "I-42m", "property": "point defect", "of": {"defect": "F on O's site", "site": ["O", "8i", 0.2498, 0.2498, 0.3478]}, "method": {"name": "r²SCAN supercell at one k-point, searched from several starting structures in PBEsol, corrected for its size, and set against HSE06's band edges", "program": "VASP 6.6.1, with our DFT code for the band edges and the permittivity, and pydefect 0.10.1 for the correction", "known_error": "Twenty donors' levels were 0.15 eV from measured ones on average, but the seven deeper than 0.1 eV were 0.4 off and the worst 1.4; formation energies were 0.5 eV off for Schottky and Frenkel pairs, nearly all in halides, and a like calculation of neutral oxygen vacancies was 0.8 eV off."}, "notes": ["Only the nearest neighbours are listed, so longer bonds may be left out. An element's sites are numbered in the order in which the structure lists them.", "The remaining notes are on the crystal's structure and ground state.", "The gap in r²SCAN is typically 20 to 30% too narrow, by our tests."], "caution": "Some of these results are doubtful; see the notes after them.", "structure": {"cell": {"a": 5.067, "c": 10.419}, "sites": [["Hf", "2a", 0, 0, 0], ["Hf", "4d", 0, 0.5, 0.25], ["Zr", "2b", 0, 0, 0.5], ["O", "8i", 0.2487, 0.2487, 0.0985], ["O", "8i", 0.2498, 0.2498, 0.3478]], "relaxed_in": "r²SCAN", "starting_structure": "an ordered model of a disordered alloy, made by putting other elements into a structure from the Materials Project or the Crystallography Open Database and relaxing it with the learned potential PET-OMat"}, "values": {"stable_charges": null, "transition_levels": null, "formation_energy_with_fermi_level_at_valence_band_top_eV": null, "formation_energy_with_fermi_level_in_mid_gap_eV": null}, "ground_state": {"method": "r²SCAN", "program": "our DFT code", "energy_above_hull_meV_per_atom": 43, "magnetic_order": "none"}, "notes_on_the_results": {"notes": ["Charges from +1 to −1 were calculated, in a supercell of 60 atoms whose images lie 9.6 Å apart. There, at one mean-value k-point, away from Γ, VASP relaxed 35 defect structures with PBEsol, and then, with r²SCAN, the best at each charge that the defect held. A relaxation stops, often at its first step in the second functional, once it is predicted to gain under 4 meV more in the first or 8 meV in the second, and that gain is counted. One that runs out of steps may have up to 50 meV left. The size correction (after Kumagai and Oba) uses a static permittivity of 17 to 129 by axis. Each of two sites of O had its own search through the charges. The numbers here are for the site O2, on which the defect costs least in PBEsol at a charge of +1.", "The band edges are HSE06's, by our DFT code, 6.2 eV apart. Aligned by the mean electrostatic potential, HSE06's valence-band top lies 0.68 eV below r²SCAN's, and its conduction-band bottom 0.45 eV above r²SCAN's, whose gap is 5.02 eV with the supercell's settings. These values leave out spin–orbit coupling, which hardly changes the ground state's gap. Unless it is said below, a deep level stays put while those edges move, so its depth changes by that edge's shift.", "The defect's levels aren't settled, since at a charge of −1 the whole cell rearranged. Started from the same rearrangement, the perfect supercell gains nothing that matters in PBEsol, so the rearrangement is the defect's own, and reaches too far for this cell.", "The study goes on without counting those runs of the defect, so none of the numbers below is settled. As the Fermi level rises through the gap, the defect's charge goes from +1 to 0, then −1. (+1/0) lies 5.31 eV above the valence-band top and 0.85 eV below the conduction-band bottom: its electron traps itself on a single Zr (one with 8 O neighbours). That comes from the closed shell's own orbital, counted from the band edge, which avoids the self-interaction that spreads such a carrier. This level moves with that edge, so HSE06's shift is no part of its depth. (0/−1) isn't settled: it comes out 5.37 eV above the valence-band top and 0.79 eV below the conduction-band bottom, but would move towards the trapped electron's level by as much as that one is too deep. The crossing (+1/−1) doesn't depend on that, and lies 5.34 eV above the valence-band top. A missing state could only deepen the donor level.", "At a charge of +1, it has 2 Hf at 2.15 Å, 5 O at 2.47 to 2.54 Å and 1 Zr at 2.56 Å, where O had 3 Hf at 2.06 to 2.39 Å, 1 Zr at 2.39 Å and 5 O at 2.60 Å (of which 1 Hf is now 2.64 Å away). At a charge of −1, it has 2 Hf at 2.16 Å, 5 O at 2.49 to 2.57 Å and 1 Zr at 2.52 Å, where O had 3 Hf at 2.06 to 2.39 Å, 1 Zr at 2.39 Å and 5 O at 2.60 Å (of which 1 Hf is now 2.64 Å away), and lies 0.3 Å off the site. At a charge of 0 the defect has the trapped electron. 78% of its orbital is on one Zr. The Zr's 8 bonds to O, of 2.07 to 2.41 Å, lengthen by between 0.03 and 0.09 Å.", "Formation energy, not settled: −1.50 eV with the Fermi level in mid-gap (−4.58 eV at the valence-band top and −0.06 eV at the conduction-band bottom), under the conditions of growth that favour the defect most, with chemical potentials, counted from the elements at 0 K, of −4.96 eV for F and −5.42 eV for O, in equilibrium with solid HfO₂ from the Materials Project, solid ZrF₄ from the Materials Project and solid ZrO (structure by analogy). Where the energy is below zero, the defect would form until it had moved the Fermi level. These energies put the crystal 43 meV per atom above its competing phases of other formulas, so it is taken as level with them, which narrows the chemical potentials' range or fixes them.", "At a charge of 0 the defect can capture a hole from the valence-band top, which frees 5.31 eV. Its luminescence isn't settled, since its levels aren't, so these numbers are only for information. The atoms then move, by 3.1 amu^½ Å in mass-weighted distance, and give 0.96 eV to phonons, so the emission peaks at 4.35 eV. Of that relaxation, 0.37 eV is the correction for the cell's size, mostly for the ions' polarisation beyond it. The motion and its forces are only those within the cell. By the forces that set off that motion, the phonons' mean energy is 65 meV, and so the Huang–Rhys factor is 15. That makes the band 0.59 eV wide at half its height in the cold, and 0.64 eV at 300 K. The two states' parabolas cross 4.9 eV up, which is the classical barrier to capture without light. Any error in HSE06's gap passes into these energies.", "At a charge of −1 at least one starting structure didn't settle, or rearranged the whole cell, and is left out.", "The levels on the other site are only for information, and are from r²SCAN's energies, counted from HSE06's valence-band top. On O1 it costs 0.02 eV more in mid-gap, and has (+1/0) at 5.33 eV; (0/−3) unsettled at 5.37 eV.", "These further numbers aren't settled. Another state at a charge of −1 isn't counted, since the whole cell rearranged. If it is counted, then by r²SCAN's own states, at +1, 0 and −1, without the trapped one, (+1/−1) lies 1.01 eV below the conduction-band bottom."]}, "run_times": {"this_property": ["Our DFT code, HSE06 single point with band energies (12 atoms, 75 k-points, bands at 6 k-points): 74 s on 16 vCPUs (AMD EPYC).", "Our DFT code, r²SCAN single point with band energies (12 atoms, 147 k-points, bands at 4 k-points): 9 s on 4 vCPUs (AMD EPYC).", "Our DFT code, r²SCAN DFPT Γ-point phonons, permittivity and Born charges with their ground state (12 atoms, 75 k-points, further k-points of its own for the field's response): 20 s on 16 vCPUs (AMD EPYC).", "pydefect, finite-size charge corrections, 49 runs: 2 to 4 s each on 4 vCPUs, summing to 1.9 min.", "Its runs, timed or not, include those on the perfect crystal, and any on an element, but not those behind its hull of competing phases."]}}